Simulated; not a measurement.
{"formula": "BaCu2S2", "space_group": "P-3m1", "property": "effective masses", "method": {"name": "r²SCAN without spin–orbit coupling or phonons, as the bare bands' conductivity masses, averaged over each edge's carriers at 300 K", "program": "The DFT code and BoltzTraP2 26.3.1", "known_error": "In our tests against HSE06 with spin–orbit coupling, r²SCAN's mean masses were 8% off for the electrons of 12 semiconductors and 13% off for the holes of nine, which were mostly too light."}, "notes": ["A carrier's mass is the harmonic mean over directions.", "The distance to the next band is the least at one k-point, among the states within 0.1 eV of the edge.", "Spin–orbit coupling splits a degenerate valence top, and can make the holes' density-of-states mass lighter.", "The remaining notes are on the crystal's structure and ground state.", "r²SCAN puts Cu's and Ag's filled d levels too high, so such a compound's gap is typically 0.6 to 1.1 eV too narrow, and can close."], "structure": {"cell": {"a": 4.042, "c": 7.097}, "sites": [["Ba", "1a", 0, 0, 0], ["Cu", "2d", "1/3", "2/3", 0.3769], ["S", "2d", "1/3", "2/3", 0.7118]], "relaxed_in": "r²SCAN", "starting_structure": "a calculated one from the Open Quantum Materials Database"}, "values": {"electron_mass_mₑ": 0.58, "electron_masses_by_direction_mₑ": {"in the ab plane": 0.6, "along c": 0.54}, "electron_density_of_states_mass_mₑ": 1.3, "effective_density_of_conduction_states_at_300_K_per_cm3": 3.9e+19, "conduction_bottom_at": "L", "distance_to_the_next_conduction_band_eV": 0.94, "hole_mass_mₑ": 0.79, "hole_masses_by_direction_mₑ": {"in the ab plane": 0.65, "along c": 1.4}, "hole_density_of_states_mass_mₑ": 1.5, "effective_density_of_valence_states_at_300_K_per_cm3": 4.5e+19, "valence_top_at": "Γ", "distance_to_the_next_valence_band_eV": 0.0}, "ground_state": {"method": "r²SCAN", "program": "dft", "energy_above_hull_meV_per_atom": 93, "magnetic_order": "none"}, "notes_on_the_results": {"notes": ["Two bands meet at the valence top, to within 5 meV.", "The remaining notes are on the crystal's structure and ground state.", "The crystal lies 93 meV per atom above another structure of this formula, one from our own calculations in space group P2_1/c.", "Another structure of this formula, a measured one (COD 1521193) in space group Pnma, lies 83 meV per atom below the crystal."]}, "run_times": {"this_property": ["r²SCAN single point with band energies, 5 runs (5 atoms, 144 k-points): from 5 s (bands at 72 k-points) to 8 s (bands at 320 k-points) on 4 vCPUs (AMD EPYC), summing to 32 s.", "BoltzTraP2, band interpolation and Boltzmann transport (5 atoms, 6 bands, 553 irreducible k-points): 9 s on 4 vCPUs (AMD EPYC).", "Together these used 2.7 vCPU-minutes."]}}